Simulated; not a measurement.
{"formula": "C16H11BrO", "space_group": "Pc", "property": "Bader charges", "method": {"name": "r²SCAN+rVV10, with Bader's analysis of the density", "program": "our DFT code", "known_error": "In our tests on over 100 crystals, our DFT code's and VASP's mean charges of an element differed by 0.01 e in the median, and by about 0.3 e at most, in perchlorates, where our DFT code's match a calculation with all the electrons."}, "notes": ["Sites are numbered by element in the order of the structure's list, and are given only where an element's atoms differ by 0.05 e or more.", "A Bader charge is not an oxidation state: in a salt it's usually smaller, and in an alloy it also counts how the atoms share the space.", "Our own script averages the atoms' charges, and gives any maximum of the density on a bond between two like atoms of a non-metal or metalloid to those atoms.", "The remaining notes are on the crystal's structure and ground state.", "In a crystal of molecules, the gap in r²SCAN+rVV10 was typically 35 to 45% narrower than by G₀W₀ in our tests."], "values": {"mean_charges_e": {"C": 0.03, "H": 0.07, "O": -1.21, "Br": -0.09}, "charges_of_unlike_sites_e": {"C1": -0.04, "C2": -0.06, "C3": 1.01, "C4": -0.03, "C5": 0.01, "C6": -0.13, "C7": -0.03, "C8": -0.02, "C9": -0.01, "C10": 0.0, "C11": -0.06, "C12": 0.02, "C13": -0.03, "C14": -0.04, "C15": -0.05, "C16": -0.02}, "mean_basin_volumes_Å3": {"C": 10.3, "H": 6.5, "O": 18.1, "Br": 36.4}}, "structure": {"cell": {"a": 6.02, "b": 4.716, "c": 21.235, "beta": 100.77}, "sites": [["C", "2a", 0, -0.0003, 0], ["C", "2a", 0.0147, 0.2894, 0.9088], ["C", "2a", 0.0956, 0.406, 0.853], ["C", "2a", 0.1118, 0.0789, 0.9513], ["C", "2a", 0.4834, 0.2798, 0.7125], ["C", "2a", 0.5538, 0.3796, 0.6581], ["C", "2a", 0.6158, 0.0837, 0.7511], ["C", "2a", 0.6996, 0.3401, 0.9632], ["C", "2a", 0.741, 0.3652, 0.3622], ["C", "2a", 0.7579, 0.2955, 0.6424], ["C", "2a", 0.7957, 0.1304, 0.0058], ["C", "2a", 0.8192, 0.0156, 0.2358], ["C", "2a", 0.8107, 0.4193, 0.9142], ["C", "2a", 0.8877, 0.0973, 0.6812], ["C", "2a", 0.9294, 0.3747, 0.3247], ["C", "2a", 0.9611, 0.2276, 0.2726], ["H", "2a", 0.0452, 0.0246, 0.6687], ["H", "2a", 0.0695, 0.166, 0.5334], ["H", "2a", 0.1158, 0.2782, 0.2553], ["H", "2a", 0.2695, -0.02, 0.9454], ["H", "2a", 0.3277, 0.352, 0.7256], ["H", "2a", 0.5569, 0.0116, 0.7934], ["H", "2a", 0.5404, 0.4375, 0.9682], ["H", "2a", 0.5771, 0.4228, 0.3332], ["H", "2a", 0.7199, 0.1557, 0.3825], ["H", "2a", 0.7102, 0.0669, 0.0441], ["H", "2a", 0.8127, 0.3815, 0.6006], ["O", "2a", 0.2655, 0.3314, 0.8332], ["Br", "2a", 0.3598, 0.373, 0.1023]], "relaxed_in": "r²SCAN+rVV10", "starting_structure": "a measured one from the Crystallography Open Database"}, "ground_state": {"method": "r²SCAN+rVV10", "program": "our DFT code", "energy_above_hull_meV_per_atom": 199, "magnetic_order": "none"}, "run_times": {"this_property": ["Our DFT code, r²SCAN+rVV10 single point with Bader charges (58 atoms, 72 k-points): 44 s on 16 vCPUs (AMD EPYC)."]}}